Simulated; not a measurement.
{"material": "amorphous Be₀.₉Mg₀.₁O₁ on GaN", "family": "amorphous insulators on GaN and silicon carbide", "design": {"channel": "GaN", "host": "Be", "guest": "Mg", "share": 0.1, "nitrogen": 0}, "what": "one cell of amorphous Be₀.₉Mg₀.₁O₁", "formula": "Be68Mg7O75", "method": "Quenched from the melt with the learned potential PET-MAD, which also gave the vibrations, and relaxed with its cell in r²SCAN (our DFT code). The gap with vibrations is from one snapshot, so its difference from the gap at rest is noisy. A gap is at Γ. It passes over one filled level for every 20 anions, and up to as many empty ones that are spread over fewer than ten atoms. The optical permittivity is from r²SCAN in VASP.", "check_against_measurements": {"summary": "Barriers for holes were compared with 18 photoemission values from three groups, mostly of simple oxides on GaN. A change of insulator within one group's values was 0.63 eV off, against 1.03 eV for predicting no change, but among the metal oxides alone it was hardly better than predicting no change. Barriers for electrons failed the same check (1.6 eV off, no better than no change), and oxynitrides, the interface's own dipole and the other properties are unchecked.", "properties": {"barrier for holes": {"bar": "missed, with an error in a change of 0.63 eV, where 0.5 was allowed and predicting no change gives 1.03", "least_change_taken_as_resolved": "0.65 eV"}}, "failed": {"barrier for electrons": "an error in a change of 1.63 eV, against a bar of 0.50 and 1.60 for predicting no change"}}, "known_limit": "Against 12 measured cases on GaN and SiC, ten of this method's conduction edges were within about 0.8 eV, as often high as low. MgO's was about 3 eV too low, and that of an oxide of Al and Ti 1.5 eV too high. So a change in the barrier for electrons between insulators was no better than predicting none.", "caveats": ["By our own rule, a cell is partly crystallised if its cations' strongest Bragg peak is over half a perfect crystal's. Glassy ones have 0.15 to 0.4 of it, and some lie between.", "The hybrid's gaps of these glasses can miss those of real films by about 2 eV either way. Silica's is 9.9 eV against a measured 8.9 (Afanas'ev and Stesmans, 2000), and MgO's barriers on GaN are 2.3 eV for holes and 0.1 for electrons, against a measured 1.2 and 2.8 (Supardan and colleagues, 2019)."], "quench_ps": 15.3, "partly_crystallised": false, "density_g_cm3": 2.515, "optical_permittivity_zz": 2.707, "gap_ev": {"r2scan": 5.303, "hse06": 6.434, "dielectric_dependent_pbe0": 8.357, "dielectric_dependent_pbe0_with_vibrations": 8.039}, "cations": {"Be": {"anions_around": 3.632, "median_bond_angstrom": 1.61}, "Mg": {"anions_around": 5.286, "median_bond_angstrom": 2.094}}, "largest_force_left_ev_angstrom": 0.031, "structure_from_learned_potential": {"lattice_angstrom": [[10.951, 0.0, 0.0], [0.0, 10.951, 0.0], [0.0, 0.0, 10.951]], "sites_fractional": [["Be", 0.4312, 0.8274, 0.0509], ["O", 0.2688, 0.4705, 0.3263], ["Be", 0.6138, 0.4725, 0.1327], ["O", 0.8806, 0.3814, 0.0721], ["O", 0.0806, 0.2683, 0.0282], ["O", 0.1468, 0.6666, 0.2839], ["O", 0.3953, 0.114, 0.501], ["O", 0.5827, 0.037, 0.9341], ["O", 0.9566, 0.0726, 0.9938], ["O", 0.3981, 0.216, 0.7116], ["Be", 0.1827, 0.9591, 0.6326], ["Be", 0.2956, 0.9523, 0.868], ["Be", 0.3136, 0.2163, 0.8458], ["Be", 0.6179, 0.4642, 0.6174], ["O", 0.8204, 0.2336, 0.616], ["O", 0.9932, 0.1297, 0.4396], ["Be", 0.4034, 0.241, 0.2012], ["Be", 0.0608, 0.7412, 0.017], ["Be", 0.1958, 0.5722, 0.3902], ["Mg", 0.1548, 0.8022, 0.4229], ["O", 0.761, 0.465, 0.8748], ["Be", 0.4972, 0.6797, 0.1828], ["O", 0.6672, 0.6007, 0.6009], ["Be", 0.5554, 0.8479, 0.3885], ["O", 0.4463, 0.3068, 0.3363], ["O", 0.0323, 0.4614, 0.8705], ["Be", 0.8928, 0.2084, 0.3422], ["O", 0.0081, 0.9116, 0.3181], ["O", 0.0564, 0.9083, 0.5495], ["O", 0.5932, 0.2598, 0.8634], ["O", 0.4909, 0.528, 0.2046], ["Be", 0.6753, 0.154, 0.9293], ["Be", 0.0605, 0.3128, 0.8825], ["Mg", 0.5032, 0.0929, 0.7829], ["Be", 0.1956, 0.343, 0.0693], ["Be", 0.8706, 0.1286, 0.5243], ["O", 0.2134, 0.4695, 0.0183], ["Be", 0.4735, 0.3218, 0.7789], ["Be", 0.3822, 0.9775, 0.4751], ["Be", 0.4908, 0.0329, 0.2499], ["O", 0.4235, 0.6496, 0.655], ["O", 0.5416, 0.4458, 0.7422], ["O", 0.9362, 0.556, 0.2817], ["Be", 0.9614, 0.5264, 0.5488], ["Be", 0.9346, 0.309, 0.6659], ["Be", 0.6204, 0.7593, 0.9259], ["Be", 0.3609, 0.7551, 0.5606], ["O", 0.638, 0.3606, 0.5156], ["O", 0.269, 0.2863, 0.1722], ["Be", 0.7586, 0.2854, 0.4955], ["O", 0.3829, 0.3332, 0.8977], ["Be", 0.764, 0.1007, 0.6926], ["Be", 0.9118, 0.1316, 0.8712], ["Be", 0.4617, 0.0627, 0.0142], ["O", 0.3581, 0.7118, 0.1304], ["O", 0.7818, 0.0966, 0.8381], ["O", 0.1336, 0.0736, 0.1697], ["O", 0.4428, 0.9346, 0.3534], ["Mg", 0.3859, 0.5294, 0.043], ["Be", 0.0128, 0.9884, 0.4317], ["Be", 0.8408, 0.7928, 0.8067], ["O", 0.1866, 0.2717, 0.8148], ["Be", 0.3569, 0.194, 0.3903], ["Be", 0.9145, 0.5067, 0.7929], ["Be", 0.8111, 0.6678, 0.6262], ["Be", 0.7226, 0.5924, 0.8213], ["Be", 0.6218, 0.2055, 0.1605], ["O", 0.6801, 0.9258, 0.3959], ["Be", 0.9866, 0.3166, 0.1404], ["O", 0.8485, 0.6418, 0.7801], ["O", 0.9575, 0.854, 0.8758], ["Be", 0.2952, 0.7198, 0.8992], ["O", 0.0741, 0.2946, 0.5932], ["O", 0.3523, 0.0808, 0.9016], ["O", 0.681, 0.3448, 0.2102], ["Mg", 0.6869, 0.8334, 0.1857], ["Be", 0.1054, 0.9357, 0.2057], ["Be", 0.3243, 0.1558, 0.6112], ["Be", 0.4725, 0.5898, 0.7867], ["Be", 0.683, 0.9749, 0.8447], ["O", 0.9778, 0.2274, 0.7916], ["O", 0.7223, 0.8435, 0.876], ["Be", 0.0409, 0.6098, 0.2085], ["Be", 0.9362, 0.9241, 0.0096], ["O", 0.4896, 0.2097, 0.0885], ["Be", 0.9237, 0.8999, 0.6111], ["O", 0.6105, 0.098, 0.2521], ["Be", 0.7512, 0.4141, 0.3191], ["Be", 0.1982, 0.3535, 0.2922], ["O", 0.5627, 0.7436, 0.2907], ["O", 0.7307, 0.5621, 0.0996], ["Be", 0.8417, 0.088, 0.1065], ["Be", 0.1148, 0.2117, 0.7081], ["O", 0.5396, 0.7899, 0.528], ["O", 0.5574, 0.4343, 0.0035], ["Be", 0.9848, 0.436, 0.3472], ["O", 0.854, 0.0189, 0.6062], ["O", 0.8997, 0.1953, 0.1987], ["Be", 0.2206, 0.1596, 0.24], ["Be", 0.4079, 0.465, 0.3188], ["Be", 0.0954, 0.8405, 0.8405], ["Be", 0.1466, 0.4162, 0.5676], ["O", 0.5965, 0.6577, 0.827], ["O", 0.8277, 0.9441, 0.1279], ["O", 0.8623, 0.3514, 0.3897], ["Be", 0.116, 0.1929, 0.4944], ["O", 0.0627, 0.3672, 0.2493], ["Be", 0.6291, 0.4057, 0.8753], ["Be", 0.3424, 0.9518, 0.2402], ["O", 0.6356, 0.0198, 0.6969], ["O", 0.7727, 0.1535, 0.4156], ["Be", 0.3477, 0.5526, 0.5619], ["O", 0.5656, 0.7633, 0.0566], ["Be", 0.4965, 0.3068, 0.9806], ["O", 0.8318, 0.7436, 0.2562], ["O", 0.2997, 0.8913, 0.5536], ["O", 0.7304, 0.1784, 0.0594], ["Be", 0.5191, 0.3691, 0.4431], ["Be", 0.801, 0.6041, 0.2125], ["O", 0.0342, 0.8548, 0.1004], ["O", 0.8233, 0.8101, 0.6518], ["O", 0.0757, 0.4918, 0.4658], ["O", 0.2099, 0.2272, 0.3848], ["Mg", 0.6904, 0.907, 0.5726], ["Be", 0.8035, 0.4788, 0.0138], ["O", 0.0255, 0.6173, 0.0695], ["Be", 0.6895, 0.0575, 0.3576], ["O", 0.1872, 0.111, 0.6173], ["O", 0.4611, 0.5001, 0.4603], ["O", 0.8928, 0.6403, 0.5112], ["Be", 0.856, 0.6389, 0.3752], ["O", 0.3583, 0.1096, 0.2645], ["O", 0.3647, 0.8416, 0.9203], ["Be", 0.0873, 0.525, 0.9846], ["O", 0.3596, 0.5953, 0.8745], ["O", 0.7324, 0.5518, 0.339], ["O", 0.2728, 0.6644, 0.4839], ["Mg", 0.2524, 0.4505, 0.8192], ["Mg", 0.5916, 0.62, 0.4156], ["O", 0.2301, 0.8739, 0.2584], ["O", 0.9203, 0.4523, 0.6613], ["Be", 0.9154, 0.8566, 0.2167], ["O", 0.1536, 0.7311, 0.909], ["Be", 0.795, 0.2876, 0.131], ["Be", 0.5575, 0.6908, 0.6287], ["Be", 0.2498, 0.7389, 0.2148], ["O", 0.4347, 0.9607, 0.1229], ["Be", 0.0623, 0.1323, 0.0673], ["O", 0.1844, 0.9297, 0.777], ["O", 0.2602, 0.4617, 0.6327]]}, "structure_after_r2scan": {"lattice_angstrom": [[11.013, -0.089, 0.011], [-0.089, 11.09, -0.003], [0.011, -0.003, 10.72]], "sites_fractional": [["Be", 0.4338, 0.8295, 0.0498], ["O", 0.2702, 0.4698, 0.3266], ["Be", 0.6151, 0.4739, 0.1318], ["O", 0.8805, 0.3803, 0.0728], ["O", 0.078, 0.2668, 0.0289], ["O", 0.148, 0.6658, 0.2837], ["O", 0.3935, 0.1092, 0.5029], ["O", 0.5811, 0.039, 0.9309], ["O", 0.9561, 0.0703, 0.9926], ["O", 0.3966, 0.2205, 0.7088], ["Be", 0.1802, 0.9607, 0.6344], ["Be", 0.2978, 0.9534, 0.8682], ["Be", 0.313, 0.2178, 0.8469], ["Be", 0.6166, 0.4673, 0.614], ["O", 0.8204, 0.2312, 0.6174], ["O", 0.9932, 0.1291, 0.4391], ["Be", 0.4027, 0.2399, 0.2004], ["Be", 0.0602, 0.7404, 0.0154], ["Be", 0.1972, 0.5716, 0.3897], ["Mg", 0.1536, 0.8015, 0.4259], ["O", 0.7621, 0.4633, 0.8714], ["Be", 0.4976, 0.6825, 0.182], ["O", 0.6656, 0.6037, 0.5969], ["Be", 0.5535, 0.8477, 0.391], ["O", 0.4446, 0.3053, 0.3376], ["O", 0.0295, 0.4591, 0.8697], ["Be", 0.8934, 0.2092, 0.3423], ["O", 0.0084, 0.9107, 0.3199], ["O", 0.0555, 0.9095, 0.5536], ["O", 0.5929, 0.2604, 0.8599], ["O", 0.4926, 0.5292, 0.2058], ["Be", 0.6741, 0.1551, 0.9279], ["Be", 0.0595, 0.3128, 0.883], ["Mg", 0.5049, 0.099, 0.7761], ["Be", 0.1917, 0.343, 0.0718], ["Be", 0.8709, 0.1276, 0.524], ["O", 0.2099, 0.4686, 0.0197], ["Be", 0.4712, 0.3251, 0.7769], ["Be", 0.3826, 0.9739, 0.4781], ["Be", 0.4892, 0.0335, 0.2508], ["O", 0.4255, 0.6506, 0.6558], ["O", 0.5411, 0.4474, 0.741], ["O", 0.9375, 0.554, 0.2809], ["Be", 0.9627, 0.5257, 0.5496], ["Be", 0.9351, 0.308, 0.6654], ["Be", 0.6224, 0.761, 0.9274], ["Be", 0.3582, 0.7544, 0.564], ["O", 0.6403, 0.3607, 0.514], ["O", 0.2699, 0.2846, 0.1703], ["Be", 0.7585, 0.2838, 0.4964], ["O", 0.383, 0.3346, 0.8994], ["Be", 0.7635, 0.1015, 0.6913], ["Be", 0.9111, 0.1302, 0.8701], ["Be", 0.4611, 0.063, 0.0119], ["O", 0.3594, 0.7125, 0.1314], ["O", 0.781, 0.0978, 0.8381], ["O", 0.1333, 0.0722, 0.1687], ["O", 0.4425, 0.9333, 0.3538], ["Mg", 0.3834, 0.5272, 0.0461], ["Be", 0.0115, 0.9888, 0.4341], ["Be", 0.8392, 0.7938, 0.8049], ["O", 0.1869, 0.2732, 0.8163], ["Be", 0.3565, 0.1905, 0.3917], ["Be", 0.9099, 0.5037, 0.7929], ["Be", 0.8113, 0.669, 0.6254], ["Be", 0.7226, 0.5921, 0.8243], ["Be", 0.6204, 0.2072, 0.1617], ["O", 0.6807, 0.9254, 0.3877], ["Be", 0.986, 0.3149, 0.14], ["O", 0.8471, 0.642, 0.78], ["O", 0.9574, 0.8549, 0.8708], ["Be", 0.2957, 0.7209, 0.8995], ["O", 0.0747, 0.2951, 0.5925], ["O", 0.3528, 0.0825, 0.9001], ["O", 0.6816, 0.3445, 0.2112], ["Mg", 0.6895, 0.835, 0.1963], ["Be", 0.1052, 0.9349, 0.2051], ["Be", 0.321, 0.156, 0.6112], ["Be", 0.4729, 0.5914, 0.7895], ["Be", 0.6809, 0.9766, 0.8432], ["O", 0.9783, 0.2261, 0.7916], ["O", 0.7216, 0.8471, 0.8738], ["Be", 0.0415, 0.61, 0.2078], ["Be", 0.9361, 0.9239, 0.0072], ["O", 0.4902, 0.2103, 0.0879], ["Be", 0.9235, 0.9011, 0.6148], ["O", 0.6064, 0.102, 0.2553], ["Be", 0.7521, 0.4135, 0.3212], ["Be", 0.2001, 0.3518, 0.2941], ["O", 0.5614, 0.7419, 0.2953], ["O", 0.7329, 0.5615, 0.0956], ["Be", 0.8405, 0.0865, 0.1066], ["Be", 0.1144, 0.2124, 0.7091], ["O", 0.5418, 0.7982, 0.5347], ["O", 0.5591, 0.4332, 0.0026], ["Be", 0.9864, 0.4357, 0.3463], ["O", 0.8544, 0.0179, 0.606], ["O", 0.9006, 0.1946, 0.1977], ["Be", 0.2211, 0.1581, 0.2386], ["Be", 0.4083, 0.4645, 0.3204], ["Be", 0.0958, 0.8424, 0.8394], ["Be", 0.1471, 0.4162, 0.5673], ["O", 0.5985, 0.6569, 0.8305], ["O", 0.8275, 0.9443, 0.131], ["O", 0.8637, 0.3508, 0.3899], ["Be", 0.1152, 0.1929, 0.4942], ["O", 0.0652, 0.3666, 0.2489], ["Be", 0.6296, 0.4051, 0.8722], ["Be", 0.3416, 0.9512, 0.2391], ["O", 0.636, 0.0235, 0.6915], ["O", 0.7732, 0.1529, 0.4149], ["Be", 0.3498, 0.5523, 0.5629], ["O", 0.567, 0.767, 0.0597], ["Be", 0.4971, 0.3072, 0.9803], ["O", 0.8343, 0.7411, 0.2568], ["O", 0.2964, 0.8886, 0.555], ["O", 0.7298, 0.1773, 0.0604], ["Be", 0.5192, 0.3665, 0.4444], ["Be", 0.8026, 0.6035, 0.2106], ["O", 0.0314, 0.8538, 0.0987], ["O", 0.8218, 0.8099, 0.6486], ["O", 0.0769, 0.4925, 0.4663], ["O", 0.2112, 0.2265, 0.3862], ["Mg", 0.6926, 0.9082, 0.5701], ["Be", 0.805, 0.476, 0.0133], ["O", 0.0244, 0.6174, 0.0667], ["Be", 0.6897, 0.058, 0.3554], ["O", 0.1846, 0.1119, 0.6184], ["O", 0.4634, 0.4966, 0.4637], ["O", 0.8978, 0.6397, 0.5134], ["Be", 0.8593, 0.6364, 0.3757], ["O", 0.3565, 0.1081, 0.2642], ["O", 0.3671, 0.8423, 0.917], ["Be", 0.0852, 0.5231, 0.9845], ["O", 0.3589, 0.5965, 0.8773], ["O", 0.7345, 0.55, 0.3392], ["O", 0.275, 0.6631, 0.4844], ["Mg", 0.253, 0.4498, 0.8208], ["Mg", 0.5931, 0.6156, 0.4125], ["O", 0.2288, 0.8737, 0.2565], ["O", 0.9179, 0.449, 0.6597], ["Be", 0.9161, 0.8556, 0.2168], ["O", 0.1545, 0.7344, 0.9072], ["Be", 0.795, 0.2861, 0.1319], ["Be", 0.5589, 0.6943, 0.6291], ["Be", 0.2507, 0.7401, 0.2149], ["O", 0.4343, 0.9617, 0.1212], ["Be", 0.0609, 0.1315, 0.0669], ["O", 0.1847, 0.9334, 0.7802], ["O", 0.2606, 0.4622, 0.633]]}, "run_times": ["r²SCAN and HSE06 on the channel's crystal in our DFT code (4 atoms): 11 s on 16 vCPUs (Intel Xeon).", "melt, quench and vibrations of the glass with PET-MAD, 6 runs (150 atoms): 2,165 to 2,335 s each on 4 vCPUs (Intel Xeon).", "r²SCAN relaxation of the glass in our DFT code, 6 runs (150 atoms): 106 to 310 s each on 16 vCPUs (AMD EPYC, Intel Xeon).", "levels of the glass in our DFT code, once with HSE06 and twice with dielectric-dependent PBE0, 6 runs (150 atoms): 158 to 509 s each on 16 vCPUs (AMD EPYC, Intel Xeon).", "melt and quench of the insulator on the channel with PET-MAD, 10 runs (335 atoms): 821 to 2,396 s each on 16 vCPUs (AMD EPYC, Intel Xeon).", "r²SCAN relaxation of the stack in our DFT code, 10 runs (425 atoms): 303 to 823 s each on 16 vCPUs (AMD EPYC, Intel Xeon)."]}